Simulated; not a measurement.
{"formula": "Y4IrIn3", "space_group": "P4/mmm", "property": "orbital make-up of the electronic states", "method": {"name": "r²SCAN, with Löwdin's projections of the states", "program": "our DFT code", "known_error": "In our tests on 61 crystals, our DFT code and VASP agreed within 0.05 eV on a centre and 1 point on a share nine times in ten, but another choice of orbitals often changes a share by 10 to 60% of itself, and typically moves a centre by 0.1 eV, or by 0.3 for an early metal's d and 0.7 for a metal's p."}, "notes": ["Our DFT code projects the states on free atoms' orbitals, made orthogonal by Löwdin's method, and our own script averages over energy, so counts and shares are approximate.", "A shell's centre is the mean energy of the middle 80% of its filled states, over all its element's atoms, and its marks are the means around their 10% and 90% points. Its count includes its share of the bonds, so a formally empty shell has one too.", "Energies are from the Fermi level, and states are counted down to −12 eV, or −17 for Y 4d, In 5s and In 5p. A shell may have gaps between its marks, so its centre is a mean and needn't be a level. Weight in a distant band can pull a mark far out, and the centre too.", "Densities of states are of both spins, and are converged to about 5%, except beside narrow peaks and in dips. Those at the Fermi level are averaged over about 0.1 eV, so beside a steep edge they take in its tail.", "The rest of the states lies in shells that aren't named, such as most elements' outer s, or in no orbital, as between the atoms. Most metals' empty p shells aren't projected on, so their neighbours' counts and shares take in part of that weight.", "The d shell of Y is wide enough to take in part of the neighbours' states, so its weight in the filled states and at the Fermi level can be too high.", "These states are calculated without spin–orbit coupling, which would split In 5p and Ir 5d."], "caution": "The crystal's structure or ground state is in some doubt; see the notes after the results.", "values": {"filled_shells": {"Y 4d": {"electrons_per_atom": 2.1, "centre_eV": -2.28, "lower_mark_eV": -5.2, "upper_mark_eV": -0.5}, "Ir 5d": {"electrons_per_atom": 8.0, "centre_eV": -2.71, "lower_mark_eV": -3.6, "upper_mark_eV": -1.4}, "In 5s": {"electrons_per_atom": 1.2, "centre_eV": -5.82, "lower_mark_eV": -7.5, "upper_mark_eV": -3.0}, "In 5p": {"electrons_per_atom": 2.3, "centre_eV": -2.21, "lower_mark_eV": -5.5, "upper_mark_eV": -0.7}}, "states_at_the_fermi_level_per_eV_per_atom": 0.47, "mean_states_per_eV_per_atom_in_ranges_from_the_fermi_level": {"−1.5 to 0 eV": 0.56, "−0.3 to 0 eV": 0.37, "0 to 0.3 eV": 0.68, "0 to 1.5 eV": 0.72}, "shares_at_the_fermi_level_percent": {"Y 4d": 49, "In 5p": 20, "Ir 5d": 20, "In 5s": 3, "the rest": 8}, "states_at_the_fermi_level_per_eV_per_atom_of_its_element": {"Y 4d": 0.46, "Ir 5d": 0.74, "In 5s": 0.04, "In 5p": 0.25}}, "structure": {"cell": {"a": 3.462, "c": 16.622}, "sites": [["Y", "2g", 0, 0, 0.1001], ["Y", "2g", 0, 0, 0.3679], ["Ir", "1c", 0.5, 0.5, 0], ["In", "1d", 0.5, 0.5, 0.5], ["In", "2h", 0.5, 0.5, 0.238]], "relaxed_in": "r²SCAN", "starting_structure": "a calculated one from the Alexandria database"}, "ground_state": {"method": "r²SCAN", "program": "our DFT code", "energy_above_hull_meV_per_atom": 39, "magnetic_order": "ferrimagnetic", "kind_of_order_is_decided_in_this_method": false}, "notes_on_the_results": {"notes": ["Within 1.5 eV of the Fermi level the density of states, per eV and atom and averaged over about 0.1 eV, is highest (0.83) at +1.00 eV. Within 1.5 eV of the Fermi level it is lowest (0.31) at −0.25 eV.", "The remaining notes are on the crystal's structure and ground state.", "DFT often gives a metal weak moments that the real one lacks, so this one's may not be real."]}, "run_times": {"this_property": ["Our DFT code, r²SCAN single point with density of states, 2 runs (8 atoms, 1,444-point k-mesh for the density of states, spin-polarised): 62 s (300 k-points) and 2.0 min (1,024 k-points) on 16 vCPUs (AMD EPYC)."]}}